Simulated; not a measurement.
{"formula": "Ba2CrNbO6", "space_group": "Fm-3m", "property": "band gap and magnetic moments under pressure", "method": {"name": "r²SCAN+U (U = 1 eV on Cr), from cells of slightly less and more volume with the shape and atoms relaxed, at 0 K", "program": "dft", "known_error": "In our tests of r²SCAN on nine mostly stiff crystals without moments, the gap's dE/d ln V was on average 1.0 eV from the measured one and its dE/dP 7 meV per GPa, though a soft crystal's error per GPa can be many times that, and those tests say nothing of a magnet's slopes."}, "notes": ["The remaining notes are on the crystal's structure and ground state.", "In our tests on oxides, the gap in r²SCAN with a U missed measured ones by 0.5 eV on average, and was about as often too wide as too narrow.", "r²SCAN+U can choose the wrong magnetic order, or give one to a crystal that really has none."], "values": {"gap_slope_with_pressure_meV_per_GPa": -22.1, "gap_slope_with_log_volume_eV": 3.76, "least_direct_gap_slope_with_log_volume_eV": 3.23, "log_moment_slope_with_log_volume": 0.26, "hydrostatic_bulk_modulus_GPa": 170}, "structure": {"cell": {"a": 8.06}, "sites": [["Ba", "8c", 0.25, 0.25, 0.25], ["Cr", "4a", 0, 0, 0], ["Nb", "4b", 0.5, 0.5, 0.5], ["O", "24e", 0.2515, 0, 0]], "relaxed_in": "r²SCAN+U (U = 1 eV on Cr)", "starting_structure": "a calculated one from the Alexandria database"}, "ground_state": {"method": "r²SCAN+U", "program": "dft", "energy_above_hull_meV_per_atom": 0, "band_gap_eV": 2.35, "magnetic_order": "antiferromagnetic"}, "notes_on_the_results": {"notes": ["With 2% less and more volume (steps of 0.02 in ln V), and the shape and atoms relaxed, in the same magnetic order, the pressure changes by +3.55 and −3.24 GPa, which is a bulk modulus of 170 GPa.", "The r²SCAN+U gap changes by −77 meV when squeezed and by +73 meV when stretched, so dE/d ln V is 3.76 eV and dE/dP is −22.1 meV per GPa.", "The least direct gap changes by −67 meV when squeezed and by +62 meV when stretched, so its dE/d ln V is 3.23 eV and its dE/dP is −19.0 meV per GPa.", "The integral of the spin density's size, which is 0.31 μB per atom, changes by −0.51% when squeezed and by +0.52% when stretched, so d ln m/d ln V is 0.26."]}, "run_times": {"this_property": ["r²SCAN+U relaxation in a fixed cell, 5 runs (20 atoms, 150 k-points, spin-polarised): from 10 s (1 step) to 20 s (3 steps) on 16 vCPUs (AMD EPYC), summing to 67 s.", "r²SCAN+U single point with band energies, 3 runs (20 atoms, 150 k-points, spin-polarised): from 10 s (bands at 17 k-points) to 14 s (bands at 28 k-points) on 16 vCPUs (AMD EPYC), summing to 38 s.", "Together these used 28 vCPU-minutes."]}}